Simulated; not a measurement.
{"material": "amorphous SiO₂/largely crystalline HfO₂ with an oxide layer of 50% B and 50% Ca", "family": "dipole layers between amorphous silica and largely crystalline hafnia", "design": {"dopant": "Ca", "codopant": "B", "share": 50}, "added_cations_1e14_per_cm2": {"B": 3.63, "Ca": 3.63}, "method": "Learned potentials made this structure. NEP89 quenched the two films, and PET-MAD relaxed them, and then, with every mass set to 25 u, melted the middle of the stack at 5000 K, held it at 3200 K for 4.5 ps, cooled it to 1400 K in 9 ps and then to 100 K, and relaxed it. r²SCAN at 500 eV (PAW, Γ point, dipole correction) then relaxed it for up to 12 steps, towards 0.12 eV/Å. Atoms tagged 0 stayed where the potentials put them, and those tagged 2 moved as one body. The undoped stacks' and crystalline oxides' values were calculated beforehand in the DFT code, with the same PAW files. A threshold shift is the vacuum step of a blank, which is the same stack with a layer of HfO₂, less this stack's.", "check_against_measurements": "This method missed its check: for six elements, differences between mean shifts were 0.32 V off, where 0.25 was allowed and predicting no change gives 0.44. That supports a large change's direction, and not its size. The other quantities are unchecked. No measured shift was compared for B. No measured shift was compared for Ca.", "limits": "There is no silicon channel, gate metal or fixed charge, and the layer was put at the interface by hand. The potentials have no explicit long-range electrostatics. PET-MAD's energies favour large dipoles more than r²SCAN's do, so it probably exaggerates differences between layers. The slab's free faces can set its gap. The melt's height is fixed by an assumed volume for each oxide, which the added thickness mostly repeats.", "note": "This is one small glass. Its step scatters from glass to glass by 0.6 to 1.2 V, depending on the layer, so only the mean of many is a prediction. A state's shares are as the DFT code divides it among the atoms, and another division would give other shares.", "zero_of_the_shifts": "The blank only adds HfO₂ to HfO₂, which should shift nothing, yet its vacuum step lies 0.26 ± 0.05 V from that of the stack with no layer, for an unknown cause. So the zero of these shifts is unsure by about that much, and those from the blank were mostly more negative than the measured ones.", "threshold_shift_of_all_cells_V": {"mean": -0.657, "standard_error": 0.076, "cells": 128, "mean_from_the_stack_with_no_layer": -0.392}, "r2SCAN": {"vacuum_step_hafnia_less_silica_eV": -1.086, "slab_gap_eV": 4.431, "highest_filled_state_shares": {"O": 0.94, "Si": 0.04, "Hf": 0.0, "B": 0.0, "Ca": 0.02}, "lowest_empty_state_shares": {"O": 0.4, "Si": 0.0, "Hf": 0.6, "B": 0.0, "Ca": 0.0}, "threshold_shift_V": -0.331, "largest_force_left_eV_per_angstrom": 0.119, "dopants": {"B": {"effective_coordination_number": 2.48, "oxygen_bond_angstrom": 1.312, "share_of_its_oxygens_on_Si": 0.4, "share_of_its_oxygens_on_Hf": 0.4}, "Ca": {"effective_coordination_number": 4.73, "oxygen_bond_angstrom": 2.304, "share_of_its_oxygens_on_Si": 0.8, "share_of_its_oxygens_on_Hf": 0.25}}, "Si_O_Si_bridges": 41, "oxygens_on_one_Si": 14, "O_O_bonds": 0}, "structure_from_the_learned_potentials": {"cell_angstrom": [10.5, 10.5, 29.0], "elements": "O O O O O O Si O O O O O Si Si O O Si O O Si O O Si Si O O O Si O Si Si O O O O O Si O O O Si O O Si Si Si O Si Si Si Si Si O O Si Si O O O O O Si O O Si O O O O O O O Hf O Hf Hf O Hf Hf Hf O Hf O O O O O O O Hf Hf O Hf Hf O O O O Hf O O O Hf O O O O Hf O O O O O Hf O O O Hf Hf Hf O Hf O O O Hf Hf O O O O O O O O O O Hf Hf O O O Hf O B O B O O O O O O O B Ca Ca O O Ca B Ca", "tags": "110111010000111101000011111101010110011010100010111110011111100110000001211121212222122121212111212211212112111221112111122221221122122221211122111111111111111111", "positions_angstrom": [[7.175, 4.001, 11.495], [3.762, 2.602, 12.256], [5.738, 10.232, 6.472], [2.458, 4.837, 13.009], [4.969, 5.471, 13.504], [2.389, 9.604, 10.146], [6.43, 6.566, 7.7], [0.189, 6.54, 12.248], [1.25, 0.537, 7.585], [0.655, 1.933, 5.465], [3.642, 8.702, 6.91], [6.142, 5.999, 9.222], [5.37, 9.438, 11.695], [5.007, 6.673, 10.181], [10.068, 1.238, 9.239], [3.039, 7.312, 12.997], [0.728, 7.141, 8.101], [2.269, 1.687, 9.671], [9.621, 7.134, 5.555], [8.644, 1.46, 8.44], [10.139, 5.967, 7.859], [3.02, 0.403, 5.792], [6.202, 5.953, 14.478], [10.083, 2.762, 13.129], [1.207, 2.568, 13.266], [5.448, 7.881, 11.148], [8.482, 7.367, 11.239], [2.683, 3.474, 16.256], [0.461, 9.756, 5.36], [3.676, 5.852, 12.631], [0.999, 1.764, 8.622], [4.147, 5.647, 11.1], [2.16, 6.698, 7.449], [0.425, 7.18, 9.786], [4.71, 0.097, 10.776], [4.944, 6.432, 6.986], [1.363, 0.512, 5.969], [8.031, 2.651, 9.401], [7.008, 7.14, 13.616], [7.773, 0.113, 8.213], [3.306, 0.33, 9.785], [8.379, 9.39, 6.043], [4.622, 9.397, 13.137], [7.14, 9.61, 7.1], [4.124, 10.233, 6.85], [3.674, 7.267, 7.621], [9.0, 0.442, 16.092], [10.28, 2.947, 6.45], [9.838, 6.411, 10.896], [7.745, 8.098, 12.497], [2.74, 3.21, 13.244], [8.451, 3.611, 10.683], [7.04, 4.384, 17.856], [0.056, 8.493, 7.506], [9.87, 8.713, 6.053], [3.285, 8.774, 13.784], [9.359, 4.97, 10.34], [9.576, 1.502, 14.066], [7.11, 4.573, 14.433], [9.678, 4.116, 13.958], [1.771, 2.164, 16.547], [9.252, 5.818, 6.502], [8.962, 2.128, 6.988], [1.979, 9.625, 13.446], [8.522, 4.247, 15.175], [9.746, 4.379, 5.859], [3.961, 7.389, 9.216], [6.796, 8.162, 7.763], [7.65, 5.815, 6.908], [4.055, 0.388, 8.343], [0.745, 3.134, 7.765], [8.478, 2.748, 15.806], [5.234, 6.649, 22.11], [8.688, 4.18, 19.785], [5.304, 0.298, 18.303], [8.735, 5.551, 18.214], [5.233, 2.765, 23.584], [7.013, 8.257, 19.472], [3.483, 4.061, 23.214], [1.732, 0.627, 18.154], [1.734, 2.766, 23.586], [6.985, 9.312, 23.211], [10.484, 0.282, 21.825], [6.983, 2.811, 21.629], [6.97, 9.632, 17.957], [5.236, 8.017, 23.582], [5.233, 10.457, 23.636], [1.667, 9.359, 19.206], [3.481, 2.81, 21.629], [1.608, 5.563, 18.157], [3.484, 9.311, 23.211], [10.386, 1.396, 18.165], [6.981, 4.061, 23.214], [10.428, 2.971, 19.527], [3.447, 6.551, 18.055], [1.876, 4.142, 19.552], [3.484, 0.283, 21.822], [5.176, 4.23, 19.561], [8.731, 6.647, 22.112], [10.487, 8.062, 21.625], [3.545, 8.481, 15.354], [8.649, 1.66, 19.944], [10.484, 9.309, 23.213], [1.696, 1.672, 19.989], [3.485, 5.534, 21.824], [9.019, 9.417, 19.32], [5.294, 1.668, 20.004], [1.733, 6.647, 22.109], [1.818, 4.877, 16.158], [3.56, 1.356, 18.267], [5.619, 6.157, 15.937], [8.734, 8.016, 23.582], [8.733, 10.458, 23.64], [6.944, 3.092, 19.498], [3.741, 3.865, 17.454], [5.272, 6.898, 19.854], [10.484, 2.809, 21.632], [8.518, 0.496, 18.139], [0.044, 8.137, 19.558], [3.578, 2.984, 19.501], [5.105, 0.493, 16.151], [5.235, 1.398, 22.111], [3.485, 8.06, 21.627], [1.733, 5.207, 23.637], [5.233, 5.207, 23.638], [5.391, 5.655, 17.955], [1.733, 1.397, 22.113], [8.735, 2.766, 23.586], [0.086, 7.936, 15.136], [8.986, 5.453, 16.082], [8.73, 5.207, 23.64], [6.982, 5.533, 21.824], [1.761, 6.886, 19.985], [6.987, 8.062, 21.626], [1.733, 8.016, 23.58], [6.986, 0.285, 21.823], [1.734, 10.457, 23.639], [3.547, 8.084, 19.438], [10.482, 4.061, 23.215], [9.011, 8.803, 13.385], [5.184, 9.395, 19.773], [8.762, 6.912, 19.968], [8.735, 1.399, 22.114], [10.481, 5.534, 21.826], [8.939, 1.543, 15.338], [6.974, 9.476, 12.08], [9.764, 8.362, 14.324], [2.016, 9.912, 16.478], [0.033, 6.881, 17.996], [3.915, 9.158, 17.635], [7.065, 6.886, 18.047], [6.877, 1.67, 18.028], [10.417, 4.317, 18.038], [9.525, 2.737, 11.65], [3.165, 9.176, 16.478], [0.718, 5.846, 14.395], [1.175, 0.665, 14.847], [3.329, 3.139, 14.778], [6.419, 1.383, 14.21], [1.242, 8.567, 11.535], [5.772, 0.935, 15.18], [5.832, 3.079, 12.837]]}, "structure_after_r2SCAN": {"cell_angstrom": [10.5, 10.5, 29.0], "elements": "O O O O O O Si O O O O O Si Si O O Si O O Si O O Si Si O O O Si O Si Si O O O O O Si O O O Si O O Si Si Si O Si Si Si Si Si O O Si Si O O O O O Si O O Si O O O O O O O Hf O Hf Hf O Hf Hf Hf O Hf O O O O O O O Hf Hf O Hf Hf O O O O Hf O O O Hf O O O O Hf O O O O O Hf O O O Hf Hf Hf O Hf O O O Hf Hf O O O O O O O O O O Hf Hf O O O Hf O B O B O O O O O O O B Ca Ca O O Ca B Ca", "tags": "110111010000111101000011111101010110011010100010111110011111100110000001211121212222122121212111212211212112111221112111122221221122122221211122111111111111111111", "positions_angstrom": [[7.34, 3.96, 11.552], [3.883, 2.728, 12.052], [5.738, 10.232, 6.472], [2.541, 4.867, 12.997], [5.069, 5.571, 13.486], [2.403, 9.628, 10.148], [6.43, 6.566, 7.7], [0.193, 6.582, 12.241], [1.25, 0.537, 7.585], [0.655, 1.933, 5.465], [3.642, 8.702, 6.91], [6.142, 5.999, 9.222], [5.421, 9.487, 11.624], [5.025, 6.696, 10.169], [10.07, 1.213, 9.217], [3.103, 7.351, 12.912], [0.728, 7.141, 8.101], [2.269, 1.702, 9.66], [9.621, 7.134, 5.555], [8.644, 1.46, 8.44], [10.139, 5.967, 7.859], [3.02, 0.403, 5.792], [6.365, 6.042, 14.377], [10.27, 2.782, 12.965], [1.38, 2.544, 13.186], [5.478, 7.923, 11.104], [8.543, 7.44, 11.123], [2.958, 3.47, 16.084], [0.461, 9.756, 5.36], [3.75, 5.885, 12.615], [0.999, 1.764, 8.622], [4.213, 5.652, 11.092], [2.16, 6.698, 7.449], [0.478, 7.193, 9.772], [4.722, 0.144, 10.745], [4.944, 6.432, 6.986], [1.363, 0.512, 5.969], [8.068, 2.682, 9.377], [7.132, 7.232, 13.505], [7.773, 0.113, 8.213], [3.312, 0.356, 9.784], [8.379, 9.39, 6.043], [4.714, 9.443, 13.084], [7.14, 9.61, 7.1], [4.124, 10.233, 6.85], [3.674, 7.267, 7.621], [9.3, 0.495, 15.911], [10.28, 2.947, 6.45], [9.88, 6.445, 10.865], [7.827, 8.194, 12.37], [2.882, 3.237, 13.119], [8.56, 3.628, 10.642], [7.409, 4.376, 17.71], [0.056, 8.493, 7.506], [9.87, 8.713, 6.053], [3.386, 8.787, 13.712], [9.391, 5.023, 10.283], [9.704, 1.52, 13.856], [7.28, 4.668, 14.327], [9.839, 4.132, 13.778], [2.089, 2.142, 16.402], [9.252, 5.818, 6.502], [8.962, 2.128, 6.988], [2.072, 9.641, 13.428], [8.704, 4.272, 15.002], [9.746, 4.379, 5.859], [3.961, 7.389, 9.216], [6.796, 8.162, 7.763], [7.65, 5.815, 6.908], [4.055, 0.388, 8.343], [0.745, 3.134, 7.765], [8.618, 2.764, 15.6], [5.632, 6.608, 21.948], [9.073, 4.135, 19.622], [5.68, 0.268, 18.137], [9.131, 5.515, 18.069], [5.632, 2.724, 23.421], [7.417, 8.236, 19.313], [3.882, 4.02, 23.051], [2.137, 0.589, 18.031], [2.132, 2.725, 23.423], [7.383, 9.272, 23.049], [10.882, 0.242, 21.663], [7.382, 2.771, 21.467], [7.35, 9.611, 17.804], [5.634, 7.977, 23.419], [5.632, 10.417, 23.473], [2.055, 9.326, 19.101], [3.88, 2.77, 21.466], [2.023, 5.506, 18.016], [3.882, 9.271, 23.049], [10.778, 1.322, 18.017], [7.38, 4.021, 23.051], [10.813, 2.93, 19.367], [3.826, 6.548, 17.917], [2.238, 4.106, 19.442], [3.882, 0.243, 21.659], [5.542, 4.193, 19.389], [9.13, 6.607, 21.949], [10.886, 8.021, 21.462], [3.732, 8.41, 15.249], [9.028, 1.616, 19.776], [10.882, 9.268, 23.05], [2.1, 1.639, 19.832], [3.883, 5.493, 21.662], [9.411, 9.362, 19.135], [5.678, 1.633, 19.838], [2.132, 6.607, 21.947], [2.1, 4.874, 15.976], [3.951, 1.364, 18.074], [5.894, 6.254, 15.867], [9.132, 7.976, 23.42], [9.132, 10.418, 23.478], [7.317, 3.061, 19.337], [3.97, 3.888, 17.316], [5.673, 6.869, 19.692], [10.883, 2.768, 21.469], [8.898, 0.467, 17.989], [0.438, 8.086, 19.395], [3.948, 2.959, 19.347], [5.481, 0.395, 15.99], [5.633, 1.358, 21.948], [3.883, 8.02, 21.464], [2.132, 5.166, 23.474], [5.632, 5.167, 23.476], [5.783, 5.678, 17.849], [2.132, 1.357, 21.95], [9.133, 2.726, 23.424], [0.073, 8.063, 15.066], [9.3, 5.426, 15.912], [9.128, 5.167, 23.477], [7.381, 5.493, 21.661], [2.143, 6.839, 19.826], [7.386, 8.022, 21.463], [2.132, 7.975, 23.418], [7.384, 0.245, 21.661], [2.133, 10.416, 23.476], [3.911, 8.069, 19.289], [10.881, 4.021, 23.053], [9.092, 8.928, 13.233], [5.563, 9.36, 19.594], [9.169, 6.864, 19.805], [9.134, 1.358, 21.952], [10.88, 5.493, 21.663], [9.11, 1.576, 15.134], [7.033, 9.55, 11.94], [9.794, 8.473, 14.206], [2.244, 9.862, 16.362], [0.446, 6.834, 17.821], [4.196, 9.173, 17.49], [7.477, 6.876, 17.894], [7.258, 1.645, 17.864], [10.803, 4.269, 17.882], [9.758, 2.78, 11.469], [3.403, 9.139, 16.361], [0.769, 5.919, 14.416], [1.224, 0.642, 14.834], [3.61, 3.136, 14.604], [6.654, 1.345, 13.99], [1.258, 8.597, 11.539], [6.082, 0.852, 14.986], [5.905, 3.134, 12.837]]}, "run_times": ["melt and quench of 2 cells with the learned potential PET-MAD, 64 runs (162 atoms): 2,116 to 6,489 s each on 4 vCPUs (AMD EPYC, Intel Xeon).", "r²SCAN relaxation, 128 runs (162 atoms): 113 to 1,052 s each on 16 vCPUs (AMD EPYC, Intel Xeon).", "HSE06 single point, 4 runs (162 atoms): 430 to 796 s each on 16 vCPUs (AMD EPYC, Intel Xeon)."]}